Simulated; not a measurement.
{"series": "Light impurities in TaC, between the sites", "what_changes": "the guest", "about": "These values are gathered from the members' own records, and the series may have further members that aren't given here. A pair of members is compared in the methods that have both. The methods disagree on it if two put it in opposite orders, each by more than any stated margin, and it's otherwise too close to tell if one is within that margin. Signs are counted likewise. A percentage is null where the mean size is within the margin. Agreement between methods doesn't show that they're right.", "quantities": [{"quantity": "the static solution energy from the guest's element, in eV", "methods_and_checks": ["Calculated in VASP, in an ideal crystal, at r²SCAN's structures, which began from learned potentials' searches. The other methods are single points. We found no sound measurement for this sort of guest and host, so these values are unchecked."], "members": [{"member": "H", "note": "The guest's element is taken as H₂ gas.", "r²SCAN": 2.16, "r²SCAN+rVV10": 2.14, "PBEsol": 2.04, "RPBE": 2.27}, {"member": "He", "note": "The guest's element is taken as He gas.", "r²SCAN": 5.94, "r²SCAN+rVV10": 5.92, "PBEsol": 5.9, "RPBE": 6.08}, {"member": "B", "note": "The guest's element is taken as α-rhombohedral B.", "r²SCAN": 3.98, "r²SCAN+rVV10": 3.99, "PBEsol": 3.68, "RPBE": 3.75}, {"member": "N", "note": "The guest's element is taken as N₂ gas.", "r²SCAN": 3.9, "r²SCAN+rVV10": 3.81, "PBEsol": 3.89, "RPBE": 4.27}, {"member": "O", "note": "The guest's element is taken as O₂ gas.", "r²SCAN": 1.99, "r²SCAN+rVV10": 1.92, "PBEsol": 2.14, "RPBE": 2.5}, {"member": "F", "note": "The guest's element is taken as F₂ gas. In its lowest form the guest has taken a host atom's site, and pushed that atom out.", "r²SCAN": 2.57, "r²SCAN+rVV10": 2.56, "PBEsol": 2.88, "RPBE": 3.06}, {"member": "P", "note": "The guest's element is taken as P₂ gas, which is not its standard state. In its lowest form the guest has taken a host atom's site, and pushed that atom out. Its own record lists a doubt.", "r²SCAN": 6.19, "r²SCAN+rVV10": 6.06, "PBEsol": 5.83, "RPBE": 6.24}, {"member": "S", "note": "The guest's element is taken as S₂ gas, which is not its standard state. In its lowest form the guest has taken a host atom's site, and pushed that atom out. Its own record lists a doubt.", "r²SCAN": 6.37, "r²SCAN+rVV10": 6.25, "PBEsol": 6.23, "RPBE": 6.56}, {"member": "Cl", "note": "The guest's element is taken as Cl₂ gas. In its lowest form the guest has taken a host atom's site, and pushed that atom out. Its own record lists a doubt.", "r²SCAN": 8.1, "r²SCAN+rVV10": 8.01, "PBEsol": 8.23, "RPBE": 8.46}, {"member": "Ar", "note": "The guest's element is taken as Ar gas. In its lowest form the guest has taken a host atom's site, and pushed that atom out. Its own record lists a doubt.", "r²SCAN": 14.19, "r²SCAN+rVV10": 14.11, "PBEsol": 13.93, "RPBE": 14.39}, {"member": "Br", "note": "The guest's element is taken as Br₂ gas, which is not its standard state. In its lowest form the guest has taken a host atom's site, and pushed that atom out. Its own record lists a doubt.", "r²SCAN": 10.45, "r²SCAN+rVV10": 10.33, "PBEsol": 10.35, "RPBE": 10.65}, {"member": "I", "note": "The guest's element is taken as I₂ gas, which is not its standard state. In its lowest form the guest has taken a host atom's site, and pushed that atom out. Its own record lists a doubt.", "r²SCAN": 14.22, "r²SCAN+rVV10": 14.06, "PBEsol": 13.79, "RPBE": 14.03}], "agreement": {"margin": 0.03, "all methods": {"on_each_member's_sign": {"agree": 12, "disagree": 0}, "on_each_pair's_order": {"agree": 62, "disagree": 3, "too_close_to_tell": 1}}, "r²SCAN+rVV10 against r²SCAN": {"on_each_member's_sign": {"agree": 12, "disagree": 0}, "on_each_pair's_order": {"agree": 65, "disagree": 0, "too_close_to_tell": 1}, "mean_difference": -0.075, "mean_absolute_difference_as_percent_of_the_mean_size": 1.1, "mean_absolute_difference_in_changes_between_members_as_percent_of_their_mean_size": 1.3}, "PBEsol against r²SCAN": {"on_each_member's_sign": {"agree": 12, "disagree": 0}, "on_each_pair's_order": {"agree": 62, "disagree": 3, "too_close_to_tell": 1}, "mean_difference": -0.0975, "mean_absolute_difference_as_percent_of_the_mean_size": 2.9, "mean_absolute_difference_in_changes_between_members_as_percent_of_their_mean_size": 5.3}, "RPBE against r²SCAN": {"on_each_member's_sign": {"agree": 12, "disagree": 0}, "on_each_pair's_order": {"agree": 63, "disagree": 2, "too_close_to_tell": 1}, "mean_difference": 0.183, "mean_absolute_difference_as_percent_of_the_mean_size": 3.8, "mean_absolute_difference_in_changes_between_members_as_percent_of_their_mean_size": 5.5}}}, {"quantity": "the static migration barrier in the easiest direction, in eV", "methods_and_checks": [{"for": ["H"], "about": "Calculated in VASP, in an ideal crystal, at r²SCAN's structures, which began from learned potentials' searches. The other methods are single points. A check against measurements of hydrogen in compounds had too few cases for a verdict."}, {"for": ["He", "F", "P", "S", "Cl", "Ar", "Br", "I"], "about": "Calculated in VASP, in an ideal crystal, at r²SCAN's structures, which began from learned potentials' searches. The other methods are single points. We found no sound measurement for this sort of guest and host, so these values are unchecked."}, {"for": ["B", "N", "O"], "about": "Calculated in VASP, in an ideal crystal, at r²SCAN's structures, which began from learned potentials' searches. The other methods are single points. A check against measurements of B, C, N or O in compounds had too few cases for a verdict."}], "members": [{"member": "H", "note": "With vacancies in equilibrium, r²SCAN has at most about 10^-12 of the guests as interstitials at 400 °C.", "r²SCAN+rVV10": 0.43, "PBEsol": 0.27, "RPBE": 0.35}, {"member": "He", "note": "With vacancies in equilibrium, r²SCAN has at most about 10^-13 of the guests as interstitials at 400 °C. Its own record lists a doubt.", "r²SCAN": 0.67, "r²SCAN+rVV10": 0.7, "PBEsol": 0.69, "RPBE": 0.66}, {"member": "B", "note": "With vacancies in equilibrium, r²SCAN has at most about 10^-29 of the guests as interstitials at 400 °C.", "r²SCAN": 1.28, "r²SCAN+rVV10": 1.31, "PBEsol": 1.53, "RPBE": 1.31}, {"member": "N", "note": "With vacancies in equilibrium, r²SCAN has at most about 10^-35 of the guests as interstitials at 400 °C.", "r²SCAN": 1.09, "r²SCAN+rVV10": 1.07, "PBEsol": 0.98, "RPBE": 1.04}, {"member": "O", "note": "With vacancies in equilibrium, r²SCAN has at most about 10^-34 of the guests as interstitials at 400 °C.", "r²SCAN": 0.96, "r²SCAN+rVV10": 0.94, "PBEsol": 0.87, "RPBE": 0.88}, {"member": "F", "note": "In its lowest form the guest has taken a host atom's site, and pushed that atom out. With vacancies in equilibrium, r²SCAN has at most about 10^-31 of the guests as interstitials at 400 °C. Its own record lists a doubt.", "r²SCAN": 1.22, "r²SCAN+rVV10": 1.18, "PBEsol": 1.3, "RPBE": 1.22}, {"member": "P", "note": "In its lowest form the guest has taken a host atom's site, and pushed that atom out. With vacancies in equilibrium, r²SCAN has at most about 10^-36 of the guests as interstitials at 400 °C. Its own record lists a doubt.", "r²SCAN": 2.77, "r²SCAN+rVV10": 2.79, "PBEsol": 2.89, "RPBE": 2.66}, {"member": "S", "note": "In its lowest form the guest has taken a host atom's site, and pushed that atom out. With vacancies in equilibrium, r²SCAN has at most about 10^-39 of the guests as interstitials at 400 °C. Its own record lists a doubt.", "r²SCAN": 3.06, "r²SCAN+rVV10": 3.05, "PBEsol": 2.74, "RPBE": 2.78}, {"member": "Cl", "note": "In its lowest form the guest has taken a host atom's site, and pushed that atom out. With vacancies in equilibrium, r²SCAN has at most about 10^-36 of the guests as interstitials at 400 °C. Its own record lists a doubt.", "r²SCAN": 3.65, "r²SCAN+rVV10": 3.62, "PBEsol": 3.25, "RPBE": 3.3}, {"member": "Ar", "note": "In its lowest form the guest has taken a host atom's site, and pushed that atom out. With vacancies in equilibrium, r²SCAN has at most about 10^-32 of the guests as interstitials at 400 °C. Its own record lists a doubt.", "r²SCAN": 3.53, "r²SCAN+rVV10": 3.49, "PBEsol": 3.4, "RPBE": 3.33}, {"member": "Br", "note": "In its lowest form the guest has taken a host atom's site, and pushed that atom out. With vacancies in equilibrium, r²SCAN has at most about 10^-37 of the guests as interstitials at 400 °C. Its own record lists a doubt.", "r²SCAN": 4.6, "r²SCAN+rVV10": 4.62, "PBEsol": 4.37, "RPBE": 4.25}, {"member": "I", "note": "In its lowest form the guest has taken a host atom's site, and pushed that atom out. With vacancies in equilibrium, r²SCAN has at most about 10^-35 of the guests as interstitials at 400 °C. Its own record lists a doubt.", "r²SCAN": 5.31, "r²SCAN+rVV10": 5.34, "PBEsol": 5.28, "RPBE": 5.03}]}, {"quantity": "log₁₀ of a lone interstitial's diffusivity in m²/s, in the fastest direction at 400 °C, by transition-state theory with the guest's own vibrations", "methods_and_checks": [{"for": ["H"], "about": "Calculated in VASP, in an ideal crystal, at r²SCAN's structures, which began from learned potentials' searches. The other methods are single points. A check against measurements of hydrogen in compounds had too few cases for a verdict."}, {"for": ["He", "F", "P", "S", "Cl", "Ar", "Br", "I"], "about": "Calculated in VASP, in an ideal crystal, at r²SCAN's structures, which began from learned potentials' searches. The other methods are single points. We found no sound measurement for this sort of guest and host, so these values are unchecked."}, {"for": ["B", "N", "O"], "about": "Calculated in VASP, in an ideal crystal, at r²SCAN's structures, which began from learned potentials' searches. The other methods are single points. A check against measurements of B, C, N or O in compounds had too few cases for a verdict."}], "members": [{"member": "H", "note": "With vacancies in equilibrium, r²SCAN has at most about 10^-12 of the guests as interstitials at 400 °C.", "r²SCAN+rVV10": -9.0, "PBEsol": -7.8, "RPBE": -8.5}, {"member": "He", "note": "With vacancies in equilibrium, r²SCAN has at most about 10^-13 of the guests as interstitials at 400 °C. Its own record lists a doubt.", "r²SCAN": -11.1, "r²SCAN+rVV10": -11.3, "PBEsol": -11.2, "RPBE": -11.0}, {"member": "B", "note": "With vacancies in equilibrium, r²SCAN has at most about 10^-29 of the guests as interstitials at 400 °C.", "r²SCAN": -16.5, "r²SCAN+rVV10": -16.7, "PBEsol": -18.4, "RPBE": -16.7}, {"member": "N", "note": "With vacancies in equilibrium, r²SCAN has at most about 10^-35 of the guests as interstitials at 400 °C.", "r²SCAN": -14.7, "r²SCAN+rVV10": -14.5, "PBEsol": -13.8, "RPBE": -14.3}, {"member": "O", "note": "With vacancies in equilibrium, r²SCAN has at most about 10^-34 of the guests as interstitials at 400 °C.", "r²SCAN": -13.8, "r²SCAN+rVV10": -13.6, "PBEsol": -13.1, "RPBE": -13.2}, {"member": "F", "note": "In its lowest form the guest has taken a host atom's site, and pushed that atom out. With vacancies in equilibrium, r²SCAN has at most about 10^-31 of the guests as interstitials at 400 °C. Its own record lists a doubt.", "r²SCAN": -17.2, "r²SCAN+rVV10": -17.0, "PBEsol": -17.9, "RPBE": -17.2}, {"member": "P", "note": "In its lowest form the guest has taken a host atom's site, and pushed that atom out. With vacancies in equilibrium, r²SCAN has at most about 10^-36 of the guests as interstitials at 400 °C. Its own record lists a doubt.", "r²SCAN": -28.1, "r²SCAN+rVV10": -28.3, "PBEsol": -29.0, "RPBE": -27.3}, {"member": "S", "note": "In its lowest form the guest has taken a host atom's site, and pushed that atom out. With vacancies in equilibrium, r²SCAN has at most about 10^-39 of the guests as interstitials at 400 °C. Its own record lists a doubt.", "r²SCAN": -30.2, "r²SCAN+rVV10": -30.1, "PBEsol": -27.8, "RPBE": -28.1}, {"member": "Cl", "note": "In its lowest form the guest has taken a host atom's site, and pushed that atom out. With vacancies in equilibrium, r²SCAN has at most about 10^-36 of the guests as interstitials at 400 °C. Its own record lists a doubt.", "r²SCAN": -34.8, "r²SCAN+rVV10": -34.6, "PBEsol": -31.8, "RPBE": -32.2}, {"member": "Ar", "note": "In its lowest form the guest has taken a host atom's site, and pushed that atom out. With vacancies in equilibrium, r²SCAN has at most about 10^-32 of the guests as interstitials at 400 °C. Its own record lists a doubt.", "r²SCAN": -34.1, "r²SCAN+rVV10": -33.9, "PBEsol": -33.2, "RPBE": -32.7}, {"member": "Br", "note": "In its lowest form the guest has taken a host atom's site, and pushed that atom out. With vacancies in equilibrium, r²SCAN has at most about 10^-37 of the guests as interstitials at 400 °C. Its own record lists a doubt.", "r²SCAN": -42.0, "r²SCAN+rVV10": -42.0, "PBEsol": -40.2, "RPBE": -39.3}, {"member": "I", "note": "In its lowest form the guest has taken a host atom's site, and pushed that atom out. With vacancies in equilibrium, r²SCAN has at most about 10^-35 of the guests as interstitials at 400 °C. Its own record lists a doubt.", "r²SCAN": -46.8, "r²SCAN+rVV10": -47.0, "PBEsol": -46.5, "RPBE": -44.7}]}]}